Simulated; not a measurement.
{"material": "I4/mmm Pt₂Si(101) on P6₃/mcm Y₅Si₃(10-10)", "family": "joints between two conductors", "design": {"substrate": "Y5Si3", "film": "Pt2Si", "fit": 1}, "method": "One abrupt interface between two stoichiometric slabs in vacuum, at 0 K, with the film strained to the substrate. Indices are on the axes of each space group's standard setting. Each crystal was relaxed beforehand in r²SCAN+rVV10 in VASP. The learned potential PET-MAD ranked its faces and endings, and with D3 chose the arrangement, and but for magnetic metals and some other magnets set the film's thinning and inner displacements and each slab's far face, which DFT holds as they are. r²SCAN+rVV10 in our DFT code (PAW, 480 eV, dipole correction) relaxed up to 6 Å on each side of the interface, and the same atoms of each slab alone, for up to three pairs of endings. The values are those of the pair with the highest work of separation less the cost of its two cuts, which is the potential's less what the bare slabs gain in DFT.", "check_against_measurements": {"summary": "The works were compared with published values for 30 pairs. The 6 pairs of solid elements, whose values rest on estimated surface energies, were 0.27 J/m² off (root mean square), but the 24 of a metal on a carbide, nitride or boride, mostly measured as liquid drops and then raised by 28% (the median by which the solid metals' calculated surface energies exceed their liquids' measured surface tensions), were 1.3 J/m² too high on average, and their differences hardly beat predicting none (1.15 against 1.26 J/m²). The work functions of 41 faces, nearly all of elements, were 0.31 eV off, and 0.11 eV too low on average. Works between other compounds, and the distance, are unchecked. About a fifth of the library was added after this comparison: most of its magnets, ordered alloys and semimetals, every crystal of over 24 atoms, and those with Pr, Nd or a noble gas.", "properties": {"work of separation": {"bar": "missed, with an error in a change of 1.18 J/m², against a bar of 0.45 and 1.44 for predicting no change", "least_change_taken_as_resolved": "1.45 J/m²"}, "contact potential": {"bar": "missed, with an error in a change of 0.41 eV, against a bar of 0.30 and 0.82 for predicting no change", "least_change_taken_as_resolved": "0.45 eV"}}}, "warnings": ["Nothing tests how far the two crystals would react in time, or whether this interface could be grown. Other faces, endings or oxygen contents can give very different values."], "caution": "Some of these results are doubtful; see the notes after them.", "substrate": {"formula": "Y5Si3", "space_group": "P6_3/mcm", "lattice_lengths_A": [8.437, 8.437, 6.378], "face": "(10-10)", "cells_in_the_ending": 1, "outer_planes_before_relaxing": "Y₂, Y₂ at 0.7 Å, Si₂ at 1.1 Å, Si₂ at 2.6 Å", "on_the_relaxed_bare_face": "each element's outermost atom lies at a depth of 0.0 Å for Y and 0.8 Å for Si", "bare_work_function_eV": 2.99}, "film": {"formula": "Pt2Si", "space_group": "I4/mmm", "lattice_lengths_A": [3.938, 3.938, 5.954], "face": "(101)", "cells_in_the_ending": 1, "outer_planes_before_relaxing": "Pt, Si at 0.8 Å, Pt at 1.6 Å", "on_the_relaxed_bare_face": "each element's outermost atom lies at a depth of 0.0 Å for Pt and 0.4 Å for Si", "note": "The lattice lengths are the unstrained crystal's, and the bare levels the strained film's.", "bare_work_function_eV": 5.23}, "fit": "11 cells of Pt₂Si(101) on 3 of Y₅Si₃(10-10), with [1-5-1] along [1-213], in 161.4 Å² and 228 atoms; the film is strained by +3.6% and +0.8% in the plane and −2.1% along its normal", "values": {"work_of_separation_J_per_m2": 3.38, "shortest_distance_across_A": 2.34, "contact_potential_eV": 2.24}, "standard_errors": {}, "definitions": {"work_of_separation_J_per_m2": "The energy to part the interface into two relaxed slabs, with the film still strained.", "shortest_distance_across_A": "The shortest distance between an atom of the substrate and one of the film.", "contact_potential_eV": "The film's work function less the substrate's, on the bare faces that join."}, "search": ["the learned potential PET-MAD, with D3's dispersion, relaxed 30 placings of 3 pairs of endings, and has a work of separation of 3.52 J/m² for this one", "Y₅Si₃ ends, before relaxing and in one cell of its face, in Y₂, Y₂ at 0.7 Å, Si₂ at 1.1 Å, Si₂ at 2.6 Å", "Pt₂Si ends, before relaxing and in one cell of its face, in Pt, Si at 0.8 Å, Pt at 1.6 Å"], "other_endings": ["in the same DFT with Y₅Si₃ ending in Si₂, Y₂ at 0.4 Å, Y₂ at 1.1 Å, Y₂Si₂ at 2.9 Å, which ranks 0.44 J/m² behind: contact potential +0.90 eV and work of separation 2.96 J/m², with a bare work function of 4.34 eV for Y₅Si₃ and Pt–Si nearest across (its joined cell's furthest atom, of Y, moved 0.59 Å)", "in the same DFT with Y₅Si₃ ending in Y₂Si₂, Y₂ at 1.8 Å, Y₂ at 2.4 Å, Si₂ at 2.9 Å, which ranks 0.63 J/m² behind: contact potential +2.15 eV and work of separation 2.76 J/m², with a bare work function of 3.08 eV for Y₅Si₃ and Pt–Si nearest across (its joined cell's furthest atom, of Pt, moved 2.73 Å; less sure, for a rearranged joined cell)"], "bonding": "shortest distance across 2.34 Å (Pt–Si, the film's atom first); contacts within 1.17 times their covalent radii and 0.7 Å of both atoms' shortest: Pt–Si 3.1 per nm² at 2.34–2.36 Å, Pt–Y 19.2 per nm² at 2.74–3.45 Å, Si–Y 10.5 per nm² at 2.90–3.49 Å", "structure": {"cell_A": [[6.378, 8.437, 0.0], [-12.756, 8.437, 0.0], [0.0, 0.0, 40.32]], "symbols": "Y Y Si Si Y Y Y Y Si Si Si Si Y Y Y Y Y Y Si Si Y Y Y Y Si Si Si Si Y Y Y Y Y Y Si Si Y Y Y Y Si Si Si Si Y Y Y Y Y Y Si Si Y Y Y Y Si Si Si Si Y Y Y Y Y Y Si Si Y Y Y Y Si Si Si Si Y Y Y Y Y Y Si Si Y Y Y Y Si Si Si Si Y Y Y Y Pt Si Pt Pt Si Pt Pt Si Pt Pt Si Pt Pt Si Pt Pt Si Pt Pt Si Pt Pt Si Pt Pt Si Pt Pt Si Pt Pt Si Pt Pt Si Pt Pt Si Pt Pt Si Pt Pt Si Pt Pt Si Pt Pt Si Pt Pt Si Pt Pt Si Pt Pt Si Pt Pt Si Pt Pt Si Pt Pt Si Pt Pt Si Pt Pt Si Pt Pt Si Pt Pt Si Pt Pt Si Pt Pt Si Pt Pt Si Pt Pt Si Pt Pt Si Pt Pt Si Pt Pt Si Pt Pt Si Pt Pt Si Pt Pt Si Pt Pt Si Pt Pt Si Pt Pt Si Pt Pt Si Pt Pt Si Pt Pt Si Pt Pt Si Pt", "substrate_atoms": 96, "positions_from_the_learned_potential_A": [[-4.8, 10.84, 7.46], [-7.97, 6.04, 7.46], [-4.79, 13.65, 7.66], [-1.6, 11.65, 7.65], [-11.16, 7.4, 9.3], [-1.6, 9.47, 9.29], [-3.19, 12.66, 9.99], [-6.38, 12.65, 9.99], [-7.97, 6.79, 10.28], [-4.78, 10.08, 10.28], [-4.78, 14.33, 11.95], [-1.59, 10.98, 11.95], [-9.57, 8.44, 12.37], [-6.38, 16.87, 12.37], [-1.59, 13.68, 13.03], [-4.78, 11.63, 13.03], [-4.78, 14.71, 14.81], [-1.59, 10.6, 14.81], [-4.78, 9.33, 14.81], [-7.97, 7.54, 14.81], [-4.77, 11.7, 16.66], [-1.66, 13.66, 16.58], [-3.2, 8.34, 17.09], [-6.37, 8.64, 17.2], [-1.89, 10.98, 17.78], [-4.76, 14.33, 17.82], [-4.39, 10.16, 19.05], [-7.31, 6.6, 18.96], [-3.08, 13.12, 20.21], [-6.43, 12.33, 20.25], [-1.63, 9.51, 20.48], [-5.44, 15.97, 20.41], [1.58, 2.4, 7.46], [-7.97, 14.47, 7.46], [1.59, 5.21, 7.66], [-7.98, 11.65, 7.65], [1.59, 7.4, 9.3], [-7.97, 9.47, 9.29], [-9.57, 12.66, 9.99], [0.0, 4.22, 9.99], [4.78, 6.79, 10.28], [-11.16, 10.08, 10.28], [1.59, 5.89, 11.95], [-7.97, 10.98, 11.95], [3.19, 8.44, 12.37], [0.0, 8.44, 12.37], [-7.97, 13.68, 13.03], [1.59, 3.19, 13.03], [1.59, 6.27, 14.81], [-7.97, 10.6, 14.81], [-11.16, 9.33, 14.81], [4.78, 7.54, 14.81], [1.61, 3.19, 16.59], [-7.97, 13.63, 16.72], [-9.58, 8.39, 17.44], [-6.39, 16.77, 17.09], [-8.04, 10.95, 17.83], [1.57, 5.86, 17.64], [1.0, 1.73, 19.01], [4.71, 6.85, 19.1], [-9.75, 12.32, 19.86], [-0.19, 4.46, 19.79], [-7.73, 8.88, 20.69], [1.89, 7.3, 20.2], [1.58, 10.84, 7.46], [-1.59, 6.04, 7.46], [-4.79, 5.21, 7.66], [-1.6, 3.22, 7.65], [-4.79, 7.4, 9.3], [4.78, 9.47, 9.29], [-3.19, 4.22, 9.99], [0.0, 12.65, 9.99], [-1.59, 6.79, 10.28], [1.6, 10.08, 10.28], [-4.78, 5.89, 11.95], [-1.59, 2.54, 11.95], [-3.19, 8.44, 12.37], [-6.38, 8.44, 12.37], [-1.59, 5.25, 13.03], [-4.78, 3.19, 13.03], [-4.78, 6.27, 14.81], [-1.59, 2.16, 14.81], [1.59, 9.33, 14.81], [-1.59, 7.54, 14.81], [-4.83, 3.23, 16.47], [-1.39, 5.23, 16.47], [3.23, 8.44, 17.12], [0.01, 8.56, 17.21], [-1.27, 2.52, 17.7], [-5.25, 5.94, 17.68], [1.82, 10.07, 18.96], [-1.63, 6.87, 18.89], [-3.18, 4.36, 19.09], [0.11, 12.35, 19.61], [-1.93, 1.35, 20.42], [-4.48, 7.39, 20.17], [-2.44, 2.4, 32.86], [4.54, 8.54, 32.48], [2.17, 9.3, 31.53], [4.47, 8.51, 29.98], [2.18, 9.27, 29.16], [-2.43, 2.35, 28.4], [2.32, 9.22, 26.76], [-2.33, 2.3, 25.95], [4.68, 8.42, 25.25], [-2.46, 2.02, 23.47], [-0.64, 3.52, 22.77], [1.08, 9.85, 21.2], [-0.12, 10.07, 32.86], [0.48, 7.77, 32.48], [-1.89, 8.54, 31.53], [0.41, 7.75, 29.98], [-1.88, 8.5, 29.16], [-0.11, 10.02, 28.4], [-1.74, 8.45, 26.76], [0.0, 9.97, 26.01], [0.58, 7.67, 25.19], [-0.18, 9.91, 23.65], [1.69, 11.43, 22.81], [-1.51, 6.78, 21.25], [-5.92, 16.21, 32.86], [-5.31, 13.91, 32.48], [-7.69, 14.67, 31.53], [-5.39, 13.88, 29.98], [-7.68, 14.64, 29.16], [-5.91, 16.16, 28.4], [-7.54, 14.58, 26.76], [-5.79, 16.12, 25.96], [-5.17, 13.85, 25.2], [-5.62, 16.08, 23.47], [-10.27, 9.31, 22.74], [4.51, 6.6, 21.43], [2.78, 7.0, 32.86], [3.38, 4.7, 32.48], [1.01, 5.47, 31.53], [3.31, 4.68, 29.98], [1.02, 5.43, 29.16], [2.79, 6.96, 28.4], [1.16, 5.38, 26.76], [2.88, 6.9, 25.91], [-9.25, 13.07, 25.22], [2.72, 7.33, 23.47], [4.96, 8.37, 22.92], [1.0, 5.4, 22.18], [-1.28, 6.24, 32.86], [-0.68, 3.94, 32.48], [-3.05, 4.7, 31.53], [-0.75, 3.91, 29.98], [-3.04, 4.67, 29.16], [-1.27, 6.19, 28.4], [-2.9, 4.61, 26.76], [-1.14, 6.13, 26.05], [-0.55, 3.74, 25.22], [-1.2, 5.91, 23.75], [0.31, 7.77, 22.7], [-2.87, 4.29, 21.88], [-3.02, 13.14, 32.86], [-2.41, 10.84, 32.48], [-4.79, 11.6, 31.53], [-2.49, 10.81, 29.98], [-4.78, 11.57, 29.16], [-3.01, 13.09, 28.4], [-4.64, 11.52, 26.76], [-2.88, 13.07, 26.01], [-2.36, 10.78, 25.17], [-2.96, 13.17, 23.62], [-7.36, 6.13, 22.58], [-4.73, 10.19, 21.4], [-7.08, 12.37, 32.86], [-6.47, 10.07, 32.48], [-8.85, 10.84, 31.53], [-6.55, 10.05, 29.98], [-8.84, 10.8, 29.16], [-7.07, 12.33, 28.4], [-8.7, 10.75, 26.76], [-6.95, 12.3, 25.85], [-6.3, 10.01, 25.29], [-7.04, 12.99, 23.38], [-5.0, 13.84, 22.52], [-8.69, 11.13, 22.2], [1.62, 3.17, 32.86], [-10.53, 9.3, 32.48], [-0.15, 1.63, 31.53], [-10.61, 9.28, 29.98], [-0.14, 1.6, 29.16], [1.63, 3.12, 28.4], [-0.0, 1.55, 26.76], [1.77, 3.07, 26.01], [-10.39, 9.22, 25.19], [1.74, 3.14, 23.65], [3.29, 4.99, 22.82], [0.79, 2.01, 21.37], [-4.18, 9.31, 32.86], [-3.57, 7.0, 32.48], [-5.95, 7.77, 31.53], [-3.65, 6.98, 29.98], [-5.94, 7.73, 29.16], [-4.17, 9.26, 28.4], [-5.8, 7.68, 26.76], [-4.06, 9.21, 25.82], [-3.48, 6.88, 25.23], [-2.72, 8.75, 23.23], [-2.95, 11.03, 22.72], [-5.58, 7.78, 22.66], [-8.24, 8.54, 32.86], [-7.63, 6.24, 32.48], [-10.01, 7.0, 31.53], [-7.71, 6.21, 29.98], [-10.0, 6.97, 29.16], [-8.23, 8.49, 28.4], [-9.86, 6.91, 26.76], [-8.09, 8.45, 26.02], [-7.49, 6.19, 25.15], [-8.01, 8.69, 23.65], [-6.44, 10.59, 23.0], [-9.55, 7.05, 22.12], [-5.34, 5.47, 32.86], [-4.73, 3.17, 32.48], [-0.73, 12.37, 31.53], [1.57, 11.58, 29.98], [-0.72, 12.34, 29.16], [-5.33, 5.42, 28.4], [-0.58, 12.28, 26.76], [-5.23, 5.38, 25.99], [1.77, 11.48, 25.22], [-5.25, 5.21, 23.58], [-3.41, 6.52, 22.81], [-0.82, 12.14, 22.18]], "relaxed_positions_A": [[-4.8, 10.84, 7.46], [-7.97, 6.04, 7.46], [-4.79, 13.65, 7.66], [-1.6, 11.65, 7.65], [-11.16, 7.4, 9.3], [-1.6, 9.47, 9.29], [-3.19, 12.66, 9.99], [-6.38, 12.65, 9.99], [-7.97, 6.79, 10.28], [-4.78, 10.08, 10.28], [-4.78, 14.33, 11.95], [-1.59, 10.98, 11.95], [-9.57, 8.44, 12.37], [-6.38, 16.87, 12.37], [-1.59, 13.68, 13.03], [-4.78, 11.63, 13.03], [-4.78, 14.71, 14.81], [-1.59, 10.6, 14.81], [-4.78, 9.33, 14.81], [-7.97, 7.54, 14.81], [-4.76, 11.69, 16.68], [-1.67, 13.66, 16.58], [-3.23, 8.32, 17.08], [-6.37, 8.65, 17.2], [-1.88, 10.96, 17.79], [-4.8, 14.33, 17.86], [-4.44, 10.13, 19.06], [-7.37, 6.61, 18.96], [-3.12, 13.12, 20.24], [-6.41, 12.27, 20.27], [-1.65, 9.5, 20.47], [-5.42, 15.97, 20.44], [1.58, 2.4, 7.46], [-7.97, 14.47, 7.46], [1.59, 5.21, 7.66], [-7.98, 11.65, 7.65], [1.59, 7.4, 9.3], [-7.97, 9.47, 9.29], [-9.57, 12.66, 9.99], [0.0, 4.22, 9.99], [4.78, 6.79, 10.28], [-11.16, 10.08, 10.28], [1.59, 5.89, 11.95], [-7.97, 10.98, 11.95], [3.19, 8.44, 12.37], [0.0, 8.44, 12.37], [-7.97, 13.68, 13.03], [1.59, 3.19, 13.03], [1.59, 6.27, 14.81], [-7.97, 10.6, 14.81], [-11.16, 9.33, 14.81], [4.78, 7.54, 14.81], [1.64, 3.19, 16.59], [-7.97, 13.66, 16.75], [-9.57, 8.38, 17.4], [-6.39, 16.76, 17.1], [-8.04, 10.96, 17.84], [1.63, 5.89, 17.66], [1.01, 1.77, 18.99], [4.7, 7.0, 19.13], [-9.73, 12.31, 19.87], [-0.15, 4.51, 19.74], [-7.75, 8.84, 20.73], [1.9, 7.33, 20.24], [1.58, 10.84, 7.46], [-1.59, 6.04, 7.46], [-4.79, 5.21, 7.66], [-1.6, 3.22, 7.65], [-4.79, 7.4, 9.3], [4.78, 9.47, 9.29], [-3.19, 4.22, 9.99], [0.0, 12.65, 9.99], [-1.59, 6.79, 10.28], [1.6, 10.08, 10.28], [-4.78, 5.89, 11.95], [-1.59, 2.54, 11.95], [-3.19, 8.44, 12.37], [-6.38, 8.44, 12.37], [-1.59, 5.25, 13.03], [-4.78, 3.19, 13.03], [-4.78, 6.27, 14.81], [-1.59, 2.16, 14.81], [1.59, 9.33, 14.81], [-1.59, 7.54, 14.81], [-4.91, 3.23, 16.49], [-1.38, 5.24, 16.49], [3.23, 8.49, 17.14], [0.01, 8.52, 17.22], [-1.21, 2.52, 17.73], [-5.25, 5.95, 17.71], [1.79, 10.07, 18.97], [-1.69, 6.86, 18.9], [-3.19, 4.29, 19.12], [0.05, 12.37, 19.63], [-1.88, 1.36, 20.46], [-4.48, 7.37, 20.2], [-2.45, 2.39, 32.89], [4.54, 8.53, 32.51], [2.16, 9.29, 31.57], [4.46, 8.5, 30.01], [2.17, 9.26, 29.19], [-2.44, 2.35, 28.43], [2.31, 9.21, 26.79], [-2.32, 2.29, 25.99], [4.67, 8.41, 25.26], [-2.37, 2.07, 23.5], [-0.57, 3.52, 22.73], [1.07, 9.92, 21.2], [-0.13, 10.06, 32.89], [0.48, 7.76, 32.51], [-1.9, 8.53, 31.57], [0.4, 7.74, 30.01], [-1.89, 8.49, 29.19], [-0.12, 10.02, 28.43], [-1.75, 8.44, 26.79], [-0.0, 9.97, 26.04], [0.58, 7.66, 25.23], [-0.11, 9.91, 23.68], [1.73, 11.44, 22.83], [-1.44, 6.78, 21.23], [-5.93, 16.2, 32.89], [-5.32, 13.9, 32.51], [-7.7, 14.66, 31.57], [-5.39, 13.87, 30.01], [-7.68, 14.63, 29.19], [-5.91, 16.15, 28.43], [-7.55, 14.58, 26.79], [-5.79, 16.11, 25.98], [-5.2, 13.86, 25.21], [-5.64, 16.08, 23.48], [-10.29, 9.26, 22.76], [4.54, 6.55, 21.42], [2.77, 7.0, 32.89], [3.38, 4.69, 32.51], [1.0, 5.46, 31.57], [3.3, 4.67, 30.01], [1.01, 5.42, 29.19], [2.78, 6.95, 28.43], [1.15, 5.37, 26.79], [2.89, 6.91, 25.97], [-9.27, 13.08, 25.24], [2.73, 7.18, 23.53], [4.88, 8.33, 22.93], [1.02, 5.37, 22.18], [-1.29, 6.23, 32.89], [-0.68, 3.93, 32.51], [-3.06, 4.69, 31.57], [-0.76, 3.9, 30.01], [-3.05, 4.66, 29.19], [-1.28, 6.18, 28.43], [-2.91, 4.6, 26.79], [-1.15, 6.11, 26.07], [-0.57, 3.74, 25.22], [-1.18, 5.94, 23.76], [0.31, 7.75, 22.75], [-2.81, 4.31, 21.92], [-3.03, 13.13, 32.89], [-2.42, 10.83, 32.51], [-4.8, 11.6, 31.57], [-2.5, 10.81, 30.01], [-4.79, 11.56, 29.19], [-3.02, 13.08, 28.43], [-4.65, 11.51, 26.79], [-2.89, 13.05, 26.03], [-2.36, 10.73, 25.18], [-2.98, 13.15, 23.65], [-7.39, 6.13, 22.68], [-4.72, 10.18, 21.41], [-7.09, 12.36, 32.89], [-6.48, 10.06, 32.51], [-8.85, 10.83, 31.57], [-6.55, 10.04, 30.01], [-8.84, 10.79, 29.19], [-7.07, 12.32, 28.43], [-8.71, 10.74, 26.79], [-6.96, 12.29, 25.89], [-6.3, 10.0, 25.32], [-7.05, 12.89, 23.43], [-5.06, 13.83, 22.55], [-8.72, 11.07, 22.22], [1.61, 3.16, 32.89], [-10.54, 9.3, 32.51], [-0.16, 1.62, 31.57], [-10.61, 9.27, 30.01], [-0.15, 1.59, 29.19], [1.62, 3.11, 28.43], [-0.01, 1.54, 26.79], [1.76, 3.06, 26.04], [-10.41, 9.21, 25.22], [1.75, 3.13, 23.68], [3.32, 4.92, 22.8], [0.93, 2.06, 21.33], [-4.19, 9.3, 32.89], [-3.58, 6.99, 32.51], [-5.96, 7.76, 31.57], [-3.66, 6.97, 30.01], [-5.94, 7.72, 29.19], [-4.17, 9.25, 28.43], [-5.81, 7.67, 26.79], [-4.07, 9.21, 25.89], [-3.49, 6.9, 25.24], [-2.58, 8.71, 23.15], [-2.95, 11.0, 22.76], [-5.57, 7.77, 22.69], [-8.25, 8.53, 32.89], [-7.64, 6.23, 32.51], [-10.01, 6.99, 31.57], [-7.71, 6.2, 30.01], [-10.0, 6.96, 29.19], [-8.23, 8.48, 28.43], [-9.86, 6.91, 26.79], [-8.1, 8.44, 26.05], [-7.5, 6.17, 25.18], [-8.01, 8.66, 23.7], [-6.44, 10.54, 23.01], [-9.57, 7.01, 22.2], [-5.35, 5.46, 32.89], [-4.74, 3.16, 32.51], [-0.74, 12.36, 31.57], [1.56, 11.57, 30.01], [-0.73, 12.33, 29.19], [-5.33, 5.41, 28.43], [-0.59, 12.27, 26.79], [-5.23, 5.36, 26.02], [1.77, 11.47, 25.24], [-5.23, 5.21, 23.61], [-3.4, 6.51, 22.81], [-0.8, 12.14, 22.22]], "largest_force_eV_per_A": 0.027}, "notes_on_the_results": {"warnings": ["The joined cell has rearranged, moving an atom of Pt in Pt₂Si by 1.9 Å, and another search could end elsewhere."]}, "run_times": ["structure search with the learned potential PET-MAD and D3 (228 atoms): 784 s on 16 vCPUs (AMD EPYC).", "r²SCAN+rVV10 relaxation of a slab in our DFT code, 7 runs (96 to 228 atoms): 109 to 1,733 s each on 16 vCPUs (AMD EPYC, Intel Xeon).", "r²SCAN+rVV10 single point of a slab in our DFT code, 3 runs (228 atoms): 254 to 318 s each on 60 vCPUs (Intel Xeon).", "r²SCAN+rVV10 single point of a slab in our DFT code, 4 runs (96 to 132 atoms): 68 to 268 s each on 16 vCPUs (AMD EPYC, Intel Xeon)."]}